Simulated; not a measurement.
{"formula": "C4H5N9Zn", "space_group": "P2_1/c", "property": "point defect", "of": {"defect": "Si on N's site", "site": ["N", "4e", 0.2548, 0.2085, 0.2075]}, "method": {"name": "r²SCAN+rVV10 supercell at one k-point, searched from several starting structures in PBEsol, corrected for its size, and set against HSE06's band edges", "program": "VASP 6.6.1, with our DFT code for the band edges and the permittivity, and pydefect 0.10.1 for the correction", "known_error": "Twenty-four acceptors' levels were 0.26 eV from measured ones on average, and mostly too deep; formation energies were 0.5 eV off for Schottky and Frenkel pairs, nearly all in halides, and a like calculation of neutral oxygen vacancies was 0.8 eV off."}, "notes": ["The remaining notes are on the crystal's structure and ground state.", "The gap in r²SCAN+rVV10 is typically 20 to 30% too narrow, by our tests."], "caution": "Some of these results are doubtful; see the notes after them.", "values": {"stable_charges": null, "transition_levels": null, "formation_energy_with_fermi_level_at_valence_band_top_eV": null, "formation_energy_with_fermi_level_in_mid_gap_eV": null}, "structure": {"cell": {"a": 7.669, "b": 13.681, "c": 10.192, "beta": 129.6}, "sites": [["Zn", "4e", 0.0185, 0.1363, 0.4586], ["C", "4e", 0.016, 0.7462, 0.7954], ["C", "4e", 0.2111, 0.6958, 0.8259], ["C", "4e", 0.4375, 0.571, 0.3167], ["C", "4e", 0.4578, 0.6633, 0.4025], ["N", "4e", 0.0784, 0.2287, 0.634], ["N", "4e", 0.0969, 0.1818, 0.3172], ["N", "4e", 0.246, 0.5472, 0.1635], ["N", "4e", 0.2548, 0.2085, 0.2075], ["N", "4e", 0.2819, 0.0418, 0.6305], ["N", "4e", 0.2647, 0.1548, 0.316], ["N", "4e", 0.3088, 0.7383, 0.2748], ["N", "4e", 0.4104, 0.5002, 0.6224], ["N", "4e", 0.4871, 0.0699, 0.7587], ["H", "4e", 0.1506, 0.6304, 0.7458], ["H", "4e", 0.3324, 0.671, 0.9583], ["H", "4e", 0.3954, 0.721, 0.7493], ["H", "4e", 0.3651, 0.1854, 0.0093], ["H", "4e", 0.4034, 0.6481, 0.477]], "relaxed_in": "r²SCAN+rVV10", "starting_structure": "a measured one from the Crystallography Open Database"}, "ground_state": {"method": "r²SCAN+rVV10", "program": "our DFT code", "energy_above_hull_meV_per_atom": 242, "magnetic_order": "none"}, "notes_on_the_results": {"notes": ["Charges from +3 to −1 were calculated, in a supercell of 152 atoms whose images lie 10.2 Å apart. There, at one mean-value k-point, away from Γ, VASP relaxed 19 defect structures with PBEsol, and then, with r²SCAN+rVV10, the best at each charge that the defect held. A relaxation stops, often at its first step in the second functional, once it is predicted to gain under 4 meV more in the first or 8 meV in the second, and that gain is counted. One that runs out of steps may have up to 50 meV left. The size correction (after Kumagai and Oba) uses a static permittivity of 3.1 to 3.7 by axis. Of three sites it is on the one that is lowest at a charge of −1, by 0.71 and 1.06 eV in PBEsol. Its other charges were started only there, and on another site its levels may differ. Of the nine sites that N has, only three were calculated.", "The band edges are HSE06's, by our DFT code, 5.6 eV apart. Aligned by the mean electrostatic potential, HSE06's valence-band top lies 0.75 eV below r²SCAN+rVV10's, and its conduction-band bottom 0.57 eV above r²SCAN+rVV10's, whose gap is 4.31 eV with the supercell's settings. Unless it is said below, a deep level stays put while those edges move, so its depth changes by that edge's shift.", "The defect's levels aren't settled, since at a charge of +3 and −1 a run didn't finish or didn't settle.", "The study goes on without counting those runs of the defect, so none of the numbers below is settled. As the Fermi level rises through the gap, the defect's charge goes from +1 to 0, then −1. (+1/0) lies 2.47 eV above the valence-band top and 3.15 eV below the conduction-band bottom. (0/−1) lies 3.06 eV above the valence-band top and 2.56 eV below the conduction-band bottom.", "At a charge of −1, it has 2 N at 1.71 to 1.76 Å, where N had 2 N at 1.29 to 1.36 Å, and lies 0.4 Å off the site. At a charge of 0, with one unpaired electron and 49% of the atoms' spin on one N, it has 3 N at 1.78 to 1.99 Å, where N had 2 N at 1.29 to 1.36 Å, and lies 2.0 Å off the site, and one N atom has moved 1.5 Å away from the defect's site. At a charge of +1, it has 3 N at 1.75 to 1.86 Å, where N had 2 N at 1.29 to 1.36 Å, and lies 1.8 Å off the site, and 2 N atoms have moved 1.0 to 1.3 Å off their sites.", "Formation energy, not settled: 5.06 eV with the Fermi level in mid-gap (2.59 eV at the valence-band top and 2.50 eV at the conduction-band bottom), with chemical potentials, counted from the elements at 0 K, of −3.43 eV for Si and 0.00 eV for N, in equilibrium with elemental C, solid C₃H₆N₆, solid ZnCN₂ from the Materials Project and solid ZnSiN₂ from the Materials Project. By these energies the crystal can't form from H₂ and N₂ at 1000 K and 1 bar (−0.71 eV for H and −1.03 eV for N), so, of the growths that its competing phases allow, the one that needs the least of those gases is taken, whether or not it is the best. These energies put the crystal 236 meV per atom above its competing phases of other formulas, so it is taken as level with them, which narrows the chemical potentials' range or fixes them.", "At a charge of −1 the defect can capture a hole from the valence-band top, which frees 3.06 eV. Its luminescence isn't settled, since its levels aren't, so these numbers are only for information. The atoms then rearrange, by 16.2 amu^½ Å in mass-weighted distance, and give 0.61 eV to phonons, so the emission peaks at 2.45 eV. Of that relaxation, 0.15 eV is the correction for the cell's size, mostly for the ions' polarisation beyond it. The motion and its forces are only those within the cell. An atom moves by 1.5 Å or more, so that distance is too long if a like site lies nearer. By the forces that set off that motion, the phonons' mean energy is 84 meV, and so the Huang–Rhys factor is 7.3. That makes the band 0.53 eV wide at half its height in the cold, and 0.55 eV at 300 K. The two states' parabolas cross 2.5 eV up, which is the classical barrier to capture without light. Any error in HSE06's gap passes into these energies.", "At a charge of +3 and −1 at least one starting structure didn't settle, or rearranged the whole cell, and is left out.", "At a charge of 0 it has moved so far that it is really an interstitial beside a vacancy. Only the nearest neighbours are listed, so longer bonds may be left out.", "The remaining notes are on the crystal's structure and ground state.", "Its volume ends 7% smaller than in the measured structure from which it began. The calculation leaves out thermal and zero-point expansion."]}, "run_times": {"this_property": ["Our DFT code, r²SCAN single point, 2 runs (76 atoms): 13 s (12 k-points) and 20 s (48 k-points) on 16 vCPUs (AMD EPYC).", "Our DFT code, r²SCAN single point with band energies, 3 runs (76 atoms): from 16 s (12 k-points, bands at 14 k-points) to 40 s (12 k-points, bands at 74 k-points) on 16 vCPUs (AMD EPYC), summing to 74 s.", "Our DFT code, HSE06 single point (76 atoms, 8 k-points): 3.3 min on 32 vCPUs (AMD EPYC).", "Our DFT code, r²SCAN DFPT Γ-point phonons, permittivity and Born charges with their ground state (76 atoms, 12 k-points, further k-points of its own for the field's response): 4.5 min on 16 vCPUs (AMD EPYC).", "pydefect, finite-size charge corrections, 18 runs: 2 to 4 s each on 4 vCPUs, summing to 48 s.", "Its runs, timed or not, include those on the perfect crystal, and any on an element, but not those behind its hull of competing phases."]}}